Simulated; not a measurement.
{"kind": "a ferroelectric domain wall in a random alloy", "material": "Ga₀.₈₃₃B₀.₁₆₇N", "phase": "wurtzite (P6₃mc), whose non-polar parent has flat hexagonal layers. That phase is assumed, and needn't be the stable one, nor switch in practice", "condition": "on its own relaxed lattice", "wall": "180° wall on (10-10), the zigzag inversion boundary IDB*", "method": "Plane-wave PAW DFT at 0 K, with no applied field and no zero-point energy, in the DFT code, whose builds are named with the runs below. The main method is r²SCAN+rVV10, on whose forces the structures were relaxed. The periodic cell has 216 sites and two walls, and is 24 Å long. It holds one random arrangement (number 1), with the guests spread evenly over the planes, and its lattice is the single domain's, relaxed in the host's shape. The wall's energy is the mean of four walls, from two cells in which the domains have changed places, so that the alloy's local preference for either domain cancels. One wall was then put at four places, 2.7 Å apart, which climbing elastic bands join, with the wall held flat, so that all the rows of atoms in one plane reverse together. A wall that moves row by row meets lower barriers. The learned potential PET-MAD proposed starts and steps. It relaxed 6 shaken copies of each single domain, 11 of each place of the wall and several starting paths for each band, and DFT tried the lowest. A copy of a single domain in which a row had reversed wasn't counted, though in a rich alloy one can be lower. The values in r²SCAN, PBEsol, LDA and HSE06 are single points on the main method's structures, stretched as each one's lattice of the pure host is, which tend to agree better than separate relaxations would. In a rich alloy the pure host's stretch leaves the other methods under stress. The DFT code's energies are on a shifted 2×2×1 k-mesh, at a cutoff of 540 eV (510 in HSE06). Its search for lower electronic states was on for each of those points, which were closed shells, without spin.", "numerical_checks": "One arrangement in a small cell is only a sample. Along one series of AlScN the wall's energy strayed from a smooth trend by up to about 20%. Barriers hold only for the cell that is named, since in AlN eight lone defects' effects on one changed by 100% of their mean size, on average, in a cell of twice the area.", "series": ["The 180° wall on (10-10), the zigzag inversion boundary IDB*, in GaN alloyed with B, in arrangement 1, changing the share of its Ga that is replaced", "The 180° wall on (10-10), the zigzag inversion boundary IDB*, in GaN with about 17% of its Ga replaced, in arrangement 1, changing the guests"], "lab_check": "No measured barrier or binding energy was found, nor any directly measured wall energy, so those are unchecked. The main method met five of six marks on walls' structure and gap, which were set beforehand. At GaN's (10-10) wall one domain's Ga layers lie 7.5 pm along c from the other's N layers, against a measured 8 ± 1 (7% less), and the wall expands by 4.7 pm, against 0 ± 4, which is the miss (1.7% of the planes' spacing; Labat et al., doi:10.1021/acsnano.5b03857). That plane is lower than (11-20), as is seen. The gap there is unchanged within 0.4%, where luminescence suggests a fall of 0.55% (arXiv:1607.04036). That met its mark only barely, so small changes of a gap shouldn't be trusted. In GaN with 31% Sc, the steps between facing columns are 2% larger for the metals, and 15% smaller for N, than those imaged in a film that its authors modelled at that share (arXiv:2312.08645).", "wall_energy_mJ_per_m2": {"r²SCAN+rVV10": 357, "r²SCAN": 335, "PBEsol": 338, "LDA": 373, "HSE06": 323}, "mean_barrier_of_the_three_steps_in_both_directions_mJ_per_m2": {"r²SCAN+rVV10": 556, "r²SCAN": 542, "PBEsol": 560, "LDA": 607, "HSE06": 548}, "agreement": "The methods agree on the sign of the wall's energy, and span 13% of the largest value. The methods agree on the sign of the mean barrier to one step of the wall, and span 11% of the largest value.", "frame": "The wall lies in the xy plane, with the domain A above it and B below, and a step moves it upwards, so that B grows. From the non-polar parent, A's cations are shifted against its anions towards +x, and B's towards −x, and at a 90° wall both towards +z as well. A row is a line of atoms along x.", "steps": [{"band": 1, "cations_in_the_rows_that_reverse": {"Ga": 10, "B": 2}, "barrier_upwards_and_downwards_eV": {"r²SCAN+rVV10": [3.027, 3.43], "r²SCAN": [2.978, 3.37], "PBEsol": [2.952, 3.372], "LDA": [3.112, 3.545], "HSE06": [2.979, 3.388]}}, {"band": 2, "cations_in_the_rows_that_reverse": {"Ga": 10, "B": 2}, "barrier_upwards_and_downwards_eV": {"r²SCAN+rVV10": [3.441, 3.226], "r²SCAN": [3.344, 3.144], "PBEsol": [3.59, 3.353], "LDA": [3.851, 3.601], "HSE06": [3.407, 3.207]}}, {"band": 3, "cations_in_the_rows_that_reverse": {"Ga": 10, "B": 2}, "barrier_upwards_and_downwards_eV": {"r²SCAN+rVV10": [3.23, 2.912], "r²SCAN": [3.166, 2.861], "PBEsol": [3.279, 2.95], "LDA": [3.489, 3.14], "HSE06": [3.204, 2.89]}}], "in_r²SCAN+rVV10": {"lattice_Å": {"a": 3.08, "c": 5.01}, "shift_between_the_domains_as_a_share_of_the_pure_host's": 0.975, "wall's_area_in_the_cell_Å2": 92.6, "pure_host's_wall_energy_mJ_per_m2": 343, "bonds_and_charges": {"about": "An ion's neighbours are the counter-ions within 1.27 times the mean of its three shortest bonds.", "in_a_single_domain": {"Ga": {"ions_by_number_of_neighbours": {"4": 90}, "shortest_mean_longest_bond_Å": [1.873, 1.937, 2.046], "least_and_most_Bader_charge": [1.63, 1.69]}, "N": {"least_and_most_Bader_charge": [-2.06, -1.67]}, "B": {"ions_by_number_of_neighbours": {"3": 2, "4": 16}, "shortest_mean_longest_bond_Å": [1.487, 1.632, 1.772], "least_and_most_Bader_charge": [2.18, 2.27]}}, "within_2.9_Å_of_the_walls": {"Ga": {"ions_by_number_of_neighbours": {"4": 40}, "shortest_mean_longest_bond_Å": [1.861, 1.93, 2.016], "least_and_most_Bader_charge": [1.64, 1.7]}, "N": {"least_and_most_Bader_charge": [-1.89, -1.67]}, "B": {"ions_by_number_of_neighbours": {"4": 8}, "shortest_mean_longest_bond_Å": [1.568, 1.638, 1.763], "least_and_most_Bader_charge": [2.18, 2.24]}}}}, "gap_on_the_k-mesh,_which_misses_Γ,_in_a_single_domain_and_with_the_walls_eV": {"r²SCAN+rVV10": [3.36, 3.34], "HSE06": [4.2, 4.18]}, "structure_in_r²SCAN+rVV10": {"about": "The atoms within 2.9 Å of the plane where the domains were joined, in Å.", "cell": [[10.019, 0.0, 0.0], [0.0, 9.24, 0.0], [-0.161, 1.585, 24.067]], "atoms": ["Ga -0.309 6.219 -1.831", "N 2.785 6.142 -2.016", "Ga -0.333 -0.072 -1.755", "N 3.147 -0.077 -1.810", "Ga -0.311 2.988 -1.820", "N 2.813 2.998 -1.803", "Ga 4.711 6.231 -1.867", "N 7.734 6.387 -1.703", "B 4.747 -0.095 -1.862", "N 7.762 -0.266 -1.676", "Ga 4.724 2.988 -1.813", "N 7.786 2.987 -1.780", "Ga 2.320 7.689 -0.920", "N 0.407 7.673 -0.908", "Ga 2.350 1.404 -0.873", "N 0.373 1.474 -0.925", "Ga 2.162 4.612 -1.038", "N 0.188 4.605 -1.000", "B 7.137 7.674 -0.979", "N 5.446 7.864 -1.097", "Ga 7.160 1.384 -0.921", "N 5.223 1.248 -1.118", "Ga 7.292 4.680 -0.907", "N 5.326 4.618 -0.996", "Ga 0.307 7.692 0.974", "N 2.290 7.873 1.088", "Ga 0.370 1.484 0.972", "N 2.344 1.313 1.104", "Ga 0.200 4.636 0.907", "N 2.169 4.640 0.889", "Ga 5.307 7.709 0.841", "N 7.280 7.483 0.768", "Ga 5.165 1.429 0.877", "N 7.130 1.473 0.996", "Ga 5.367 4.649 0.920", "N 7.343 4.806 1.066", "B 2.833 9.193 1.832", "N -0.374 9.229 1.794", "Ga 2.811 3.089 1.823", "N -0.288 3.045 1.817", "Ga 2.806 6.166 1.846", "N -0.549 6.168 1.769", "Ga 7.769 9.072 1.786", "N 4.465 9.168 1.816", "Ga 7.804 3.063 1.839", "N 4.716 3.072 1.733", "B 7.847 6.182 1.708", "N 4.684 6.173 1.745"]}, "run_times": ["r²SCAN+rVV10 relaxation of the unit cell, with starts or steps proposed by the learned potential PET-MAD, and its Berry phases (4 atoms): 25 s on 8 vCPUs (AMD EPYC).", "r²SCAN+rVV10 relaxations and elastic bands of a clean wall in the DFT code, with starts or steps proposed by the learned potential PET-MAD (36 atoms): 317 s on 8 vCPUs (AMD EPYC).", "r²SCAN+rVV10 single points, with a search for lower electronic states (36 atoms): 57 s on 8 vCPUs (AMD EPYC).", "r²SCAN+rVV10 relaxations of the alloy's two single domains, in the DFT code, with starts or steps proposed by the learned potential PET-MAD (216 atoms): 352 s on 16 vCPUs (AMD EPYC).", "r²SCAN+rVV10 relaxations of the alloy with the wall at one place, in the DFT code, with starts or steps proposed by the learned potential PET-MAD, 5 runs (216 atoms): 157 to 340 s each on 16 vCPUs (AMD EPYC).", "r²SCAN+rVV10 elastic bands of one step of the wall, in the DFT code, with starts or steps proposed by the learned potential PET-MAD, 3 runs (216 atoms): 1,264 to 6,515 s each on 16 vCPUs (AMD EPYC, AMD EPYC 9755).", "r²SCAN+rVV10 single points, with a search for lower electronic states (216 atoms): 1,701 s on 16 vCPUs (Intel Xeon).", "r²SCAN relaxation of the unit cell, with starts or steps proposed by the learned potential PET-MAD, and its Berry phases (4 atoms): 25 s on 8 vCPUs (AMD EPYC).", "r²SCAN single points, with a search for lower electronic states (216 atoms): 371 s on 16 vCPUs (AMD EPYC).", "PBEsol relaxation of the unit cell, with starts or steps proposed by the learned potential PET-MAD, and its Berry phases (4 atoms): 22 s on 8 vCPUs (AMD EPYC).", "PBEsol single points, with a search for lower electronic states (216 atoms): 629 s on 16 vCPUs (Intel Xeon).", "LDA relaxation of the unit cell, with starts or steps proposed by the learned potential PET-MAD, and its Berry phases (4 atoms): 28 s on 8 vCPUs (AMD EPYC).", "LDA single points, with a search for lower electronic states (216 atoms): 1,129 s on 16 vCPUs (Intel Xeon).", "HSE06 relaxation of the unit cell, with starts or steps proposed by the learned potential PET-MAD (4 atoms): 28 s on 8 vCPUs (AMD EPYC).", "HSE06 single points, with a search for lower electronic states (216 atoms): 9,182 s on 32 vCPUs (Intel Xeon)."]}